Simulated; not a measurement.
{"formula": "CsBC4N4", "space_group": "I4_1/a", "property": "spin–orbit splittings at the band edges", "method": {"name": "r²SCAN with spin–orbit coupling", "program": "dft", "known_error": "In our tests on 11 semiconductors with no atom heavier than tellurium, r²SCAN's split-off energies were typically 5% under the measured ones (in Carrier and Wei, arXiv:cond-mat/0403409), while its gaps are usually too narrow, and its spin splittings have had only one test against measurement (Sakano et al., arXiv:1205.3005)."}, "notes": ["The bands, and so the gap, were made self-consistent with spin–orbit coupling, with no atom moved.", "The crystal has an inversion, which with time reversal keeps every level twofold, so no band's spins are split.", "Coordinates of k are in the reciprocal axes of the conventional cell.", "The remaining notes are on the crystal's structure and ground state.", "The gap in r²SCAN is typically 20 to 30% too narrow, by our tests."], "values": {"r²SCAN_gap_without_the_coupling_eV": 6.76, "r²SCAN_gap_with_the_coupling_eV": 6.76, "valence_top_at": "zone-boundary point k = (0, 0, 1)", "conduction_bottom_at": "near k = (0.02, 0.48, 0)", "valence_spin_splitting_meV": 0, "valence_spin_splitting_coefficient_α_eV_Å": 0, "conduction_spin_splitting_meV": 0, "conduction_spin_splitting_coefficient_α_eV_Å": 0}, "structure": {"origin_choice": 2, "cell": {"a": 7.343, "c": 15.198}, "sites": [["Cs", "4a", 0, 0.25, 0.125], ["B", "4b", 0, 0.25, 0.625], ["C", "16f", 0.1082, 0.109, 0.6843], ["N", "16f", 0.1887, 0.0052, 0.726]], "relaxed_in": "r²SCAN", "starting_structure": "a measured one from the Crystallography Open Database"}, "ground_state": {"method": "r²SCAN", "program": "dft", "energy_above_hull_meV_per_atom": 385, "magnetic_order": "none"}, "notes_on_the_results": {"notes": ["Without the coupling, neither edge is a threefold level that lies clear of the other bands, so no split-off energy is given."]}, "run_times": {"this_property": ["r²SCAN+SOC single point with band energies (20 atoms, 3×3×3 k-mesh, with a search for the band edges over many further k-points): 11 s on 16 vCPUs (AMD EPYC)."]}}